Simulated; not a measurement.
{"film": "amorphous InGaZnO₄ (cooled at 3 K/ps)", "defect": "one H in an oxygen vacancy", "method": "Plane-wave PAW DFT in VASP 6.6.1, with the potentials In_d, Ga_d_GW, Zn, O and H, at 450 eV, in a periodic amorphous cell of about 72 metal atoms, made self-consistent at the one k-point (¼, ¼, ¼). Each run begins with a rough one in PBEsol, which in a charged cell gives a BRMIX warning, as it starts from neutral atoms. Every run is a single point at a structure that r²SCAN relaxed in our DFT code, in a cell that a learned potential had quenched. A defect's structure is a minimum from a search about one site. It needn't be the lowest there, nor its charge the stable one. The cell has one defect for about 100 O, and a uniform background cancels any charge. Its O are matched to the perfect film's by the least movement, which also names any vacant site, and a distance from the defect is from the nearest of that site and its H. r²SCAN and LAK are meta-GGAs, and HSE06 is a screened hybrid. A quadrupole coupling, as NMR sees it, is C_Q = eQV_zz/h, where V_zz is the largest principal value in size of the electric field gradient at the nucleus, with the atoms at rest and no spin. η is that tensor's asymmetry, from 0 to 1, and near 1 the sign of C_Q means little. Q is 2.85783 for ²H, −25.58 for ¹⁷O, 772 for ¹¹⁵In, 107 for ⁷¹Ga and 122 for ⁶⁷Zn, in mb (Pyykkö, Mol. Phys. 116, 1328, 2018), the last good to 8%. The cores are frozen, so their polarisation is left out. The atoms described are any H, any hydroxyl's O, the nearest metal to any H on metal and, where electrons are trapped, the nearby metal or pair of metals whose spheres gain most s electrons in r²SCAN. Beside an H, those must also match the metals that hold the electrons in our DFT code. If that leaves no O or no metal, the most changed one is added, which is that within 4 Å whose 1s level the defect moves most, up or down. In, Ga and Zn count as bonded to O within 2.65, 2.35 and 2.5 Å, and to H within 2.45, 2.2 and 2.25, and H to O within 1.3.", "film's_making": "The film is modelled by 8 cubic, periodic and stoichiometric cells of 168 atoms, with no surface and no hydrogen of their own. A learned potential cooled each from a melt, at 3 K/ps from 1,900 to 700 K, at no pressure. r²SCAN relaxed the cells to zero pressure, though a cube keeps a shear stress of about 1 GPa, and aged them: it put a vacancy (neutral, and +2) or a proton at each O, or a hydride beside each metal atom, relaxed, undid that and relaxed again, and kept any form that was over 0.04 eV lower with no O–O or metal–metal bond. A wider search can still find lower ones. A sputtered or ALD film isn't made so, and its structure may differ.", "known_errors": "Against PySCF's r²SCAN with all electrons in 11 small molecules, the gradients at In, Ga and Zn were on average 10 to 12% too small with the usual potentials, and 2 to 4% with semicore ones, which free the next s and p shells. With either they were about 4% too small at O, and 3% too large at H. In four cells of amorphous InGaZnO₄, semicore potentials raised In's by 10%, Ga's by 9% and Zn's by 4%. No value here is corrected for that. In five defects' cells with the usual potentials, a cutoff of 600 eV or four k-points moved an element's in r²SCAN by under 1% on average. No larger cell was tried, and no second code has repeated a film.", "lab_check": "Against seven measured couplings of Zn, Ga and O in crystalline oxides and hydroxides, r²SCAN's median miss was 20%, which misses our bar of 15%, LAK's 20% and HSE06's 18%. r²SCAN's were 20 to 26% too small at three Ga, 43% at the one Zn, and up to 17% too large at three O. With semicore potentials, which we tried afterwards, its median miss was 18%. We found none at In or H, or in a film.", "series": "Quadrupole couplings: single H atoms in oxygen vacancies in amorphous InGaZnO₄ (cooled at 3 K/ps)", "cell": {"name": "cell 6, site 91", "atoms_with_no_defect": "In24 Ga24 Zn24 O96", "side_Å": 12.9, "film's_density_g/cm³": 5.88}, "charge": "−1", "hydrogen_is": "H on metal", "metals_about_the_vacant_site_in_the_perfect_film": "InGaZn", "atoms_within_4_Å_of_the_defect_or_described_below,_by_their_numbers_in_this_cell,_xyz_in_Å": "the vacant site: 0.97 1.10 1.29; H 167: 0.00 0.00 0.00; Ga 24: 1.75 -0.01 2.06; Zn 71: 1.15 0.84 -0.63; In 19: 0.09 1.96 2.71; O 133: 2.88 1.58 -0.27; O 94: 0.59 -1.57 1.94; In 0: 1.47 -2.14 0.10; O 106: -2.26 0.19 -1.44; O 135: 2.25 -0.81 -1.35; O 132: 0.35 1.42 -2.33; Ga 35: -0.94 0.17 -2.72; O 120: 3.16 0.42 3.24; O 100: 3.14 -1.00 1.11; O 131: 1.96 4.03 0.96; Ga 45: 3.46 3.00 0.68; Zn 55: -2.73 1.72 -0.38; O 103: -0.01 -3.15 -0.90; O 83: -1.82 2.99 0.72; O 121: -0.03 -1.39 -3.21; O 111: 1.40 2.74 4.36; O 110: 0.40 0.13 4.61; O 104: -1.94 1.38 3.23; O 112: -0.37 4.12 2.79; Zn 53: -1.19 -2.92 1.98; Ga 42: -3.51 -1.10 -0.89; Ga 36: 1.83 -1.46 -3.01; Zn 69: -3.02 -0.40 2.33; In 9: 4.21 -0.13 -0.60; O 85: 4.38 2.82 2.32", "about_this_form": ["Its H is bonded as at charge +1, and metals nearby trap the two further electrons. Except in Ga-rich films with no In, such forms nearly always lie over their site's form at +1 in HSE06, even with the Fermi level at the conduction edge.", "The film doesn't go back once this defect is undone, so its changes include a lasting rearrangement."], "nuclei": [{"nucleus": "²H of atom 167", "is": "an H on metal", "neighbours_(and_how_many_O_each_metal_has)": "Zn at 1.56 Å (3 O); nearest O at 2.57 and 2.69 Å", "C_Q_MHz": {"r²SCAN": 0.061, "LAK": 0.063, "HSE06": 0.062}, "η": {"r²SCAN": 0.09, "LAK": 0.08, "HSE06": 0.09}}, {"nucleus": "¹⁷O of atom 104", "is": "the most changed O within 4 Å", "neighbours_(and_how_many_O_each_metal_has)": "Zn at 1.97 Å (4 O), In at 2.15 Å (5 O), In at 2.18 Å (3 O), Zn at 2.27 Å (5 O)", "from_the_defect_Å": 3.51, "in_the_perfect_film": "Zn at 1.88 Å (3 O), In at 2.11 Å (5 O), In at 2.17 Å (5 O), Zn at 2.43 Å (5 O)", "moved_from_there_Å": 0.08, "in_the_perfect_film_in_r²SCAN": {"C_Q_MHz": 4.19, "η": 0.31}, "C_Q_MHz": {"r²SCAN": 3.49, "LAK": 3.28, "HSE06": 3.7}, "η": {"r²SCAN": 0.28, "LAK": 0.32, "HSE06": 0.31}}, {"nucleus": "⁶⁷Zn of atom 71", "is": "the nearest metal to an H on metal", "neighbours": "O at 1.91, 1.96 and 2.11 Å; H at 1.56 Å; nearest metal Ga at 2.88 Å", "from_the_defect_Å": 1.56, "in_the_perfect_film": "O at 1.90, 1.93, 1.96 and 2.11 Å; nearest metal In at 3.17 Å", "moved_from_there_Å": 0.34, "in_the_perfect_film_in_r²SCAN": {"C_Q_MHz": 25.3, "η": 0.72}, "C_Q_MHz": {"r²SCAN": -30.1, "LAK": -30.4, "HSE06": -31.8}, "η": {"r²SCAN": 0.96, "LAK": 0.98, "HSE06": 0.94}}, {"nucleus": "¹¹⁵In of atom 19", "is": "a metal with a share of the trapped electrons", "neighbours": "O at 2.18, 2.21 and 2.24 Å; nearest metal Ga at 2.66 Å", "from_the_defect_Å": 1.88, "in_the_perfect_film": "O at 2.05, 2.11, 2.16, 2.16 and 2.36 Å; nearest metal Ga at 3.03 Å", "moved_from_there_Å": 0.19, "s_electrons_gained_in_r²SCAN": 0.18, "in_the_perfect_film_in_r²SCAN": {"C_Q_MHz": 200, "η": 0.51}, "C_Q_MHz": {"r²SCAN": -311, "LAK": -323, "HSE06": -333}, "η": {"r²SCAN": 0.93, "LAK": 0.88, "HSE06": 0.91}}, {"nucleus": "⁷¹Ga of atom 24", "is": "a metal with a share of the trapped electrons", "neighbours": "O at 1.89, 1.95 and 1.95 Å; nearest metal In at 2.66 Å", "from_the_defect_Å": 1.56, "in_the_perfect_film": "O at 1.88, 1.89, 1.96, 1.96 and 2.04 Å; nearest metal In at 2.95 Å", "moved_from_there_Å": 0.34, "s_electrons_gained_in_r²SCAN": 0.12, "in_the_perfect_film_in_r²SCAN": {"C_Q_MHz": 13.1, "η": 0.93}, "C_Q_MHz": {"r²SCAN": 33.9, "LAK": 34.8, "HSE06": 34.8}, "η": {"r²SCAN": 0.11, "LAK": 0.16, "HSE06": 0.11}}], "other_atoms_within_4_Å": {"columns": "the atom (and its neighbours), its distance from the defect in Å, C_Q in MHz in the perfect film in r²SCAN, the same here in r²SCAN, LAK and HSE06, and η here in r²SCAN", "rows": ["O 133 (InGaZn) 2.51 -2.67 -3.43 -3.22 -3.57 0.95", "O 94 (In2GaZn) 2.57 5.61 6.03 5.73 6.31 0.48", "In 0 (5 O) 2.60 102 110 109 115 0.44", "O 106 (Ga2Zn) 2.69 5.17 5.84 5.48 6.00 0.58", "O 135 (In2GaZn) 2.74 1.85 2.31 2.17 2.48 0.41", "O 132 (InGaZn) 2.75 5.12 4.52 4.26 4.65 0.72", "Ga 35 (4 O) 2.89 10.9 11.1 11.1 11.7 0.20", "O 120 (InGa2) 3.00 4.79 5.42 5.12 5.60 0.79", "O 100 (In3Ga) 3.03 3.54 3.40 3.32 3.47 0.80", "O 131 (Ga2Zn) 3.11 -5.32 -4.98 -4.70 -5.19 0.94", "Ga 45 (4 O) 3.19 22.0 15.9 16.0 16.6 0.42", "Zn 55 (4 O) 3.25 21.8 20.7 21.1 21.1 0.92", "O 103 (In3) 3.28 4.56 4.52 4.14 4.79 0.56", "O 83 (InGaZn) 3.42 -2.97 3.03 2.91 -3.18 1.00", "O 121 (InGa2) 3.50 4.00 4.15 3.89 4.33 0.81", "O 111 (In3Zn) 3.50 2.52 2.16 2.10 2.14 0.90", "O 110 (In2Zn, was In3Ga) 3.50 1.33 3.55 3.23 3.80 0.39", "O 112 (InGa2) 3.63 5.87 5.76 5.47 5.95 0.53", "Zn 53 (4 O) 3.72 -26.9 -34.0 -34.4 -35.5 0.33", "Ga 42 (4 O) 3.78 21.6 24.5 24.6 25.3 0.44", "Ga 36 (4 O) 3.81 -8.3 -10.0 -9.9 -10.5 0.60", "Zn 69 (5 O) 3.84 -33.0 -35.6 -36.1 -37.1 0.76", "In 9 (6 O) 3.95 -118 111 109 116 0.98", "O 85 (Ga2Zn2) 3.95 1.76 1.58 1.54 1.62 0.83"]}, "run_times": ["r²SCAN ground state, with core levels and field gradients, in VASP, 2 runs (168 atoms): 799 to 840 s each on 16 vCPUs (AMD EPYC).", "LAK ground state, with core levels and field gradients, in VASP (168 atoms): 943 s on 16 vCPUs (Intel Xeon).", "HSE06 ground state, with core levels and field gradients, in VASP (168 atoms): 3,428 s on 16 vCPUs (AMD EPYC)."]}